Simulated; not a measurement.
{"formula": "C9H8ClN9O6", "space_group": "P-1", "property": "Bader charges", "method": {"name": "r²SCAN+rVV10, with Bader's analysis of the density", "program": "our DFT code", "known_error": "In our tests on over 100 crystals, our DFT code's and VASP's mean charges of an element differed by 0.01 e in the median, and by about 0.3 e at most, in perchlorates, where our DFT code's match a calculation with all the electrons."}, "notes": ["Sites are numbered by element in the order of the structure's list, and are given only where an element's atoms differ by 0.05 e or more.", "A Bader charge is not an oxidation state: in a salt it's usually smaller, and in an alloy it also counts how the atoms share the space.", "Our own script averages the atoms' charges, and gives any maximum of the density on a bond between two like atoms of a non-metal or metalloid to those atoms."], "caution": "The crystal's structure or ground state is in some doubt; see the notes after the results.", "values": {"mean_charges_e": {"C": 0.5, "H": 0.34, "O": -0.47, "N": -0.41, "Cl": -0.76}, "charges_of_unlike_sites_e": {"C1": 0.71, "C2": 0.28, "C3": 0.07, "C4": 0.09, "C5": 0.28, "C6": 0.25, "C7": 0.06, "C8": 1.72, "C9": 1.08, "H1": 0.18, "H2": 0.5, "H3": 0.15, "H4": 0.22, "H5": 0.2, "H6": 0.46, "H7": 0.45, "H8": 0.55, "O1": -0.46, "O2": -0.48, "O3": -0.47, "O4": -0.52, "O5": -0.45, "O6": -0.46, "N1": 0.4, "N2": -0.72, "N3": -0.84, "N4": 0.39, "N5": 0.39, "N6": -0.7, "N7": -0.72, "N8": -0.96, "N9": -0.88}, "mean_basin_volumes_Å3": {"C": 8.8, "H": 3.8, "O": 15.4, "N": 11.0, "Cl": 34.7}}, "structure": {"cell": {"a": 7.589, "b": 9.259, "c": 10.13, "alpha": 79.21, "beta": 79.77, "gamma": 88.58}, "sites": [["C", "2i", 0.0489, 0.1573, 0.2156], ["C", "2i", 0.0427, 0.4096, 0.2728], ["C", "2i", 0.0741, 0.5592, 0.2373], ["C", "2i", 0.1006, 0.3115, 0.1845], ["C", "2i", 0.1775, 0.613, 0.1113], ["C", "2i", 0.2077, 0.3745, 0.0604], ["C", "2i", 0.2514, 0.5223, 0.0219], ["C", "2i", 0.3418, 0.0414, 0.6711], ["C", "2i", 0.4005, 0.845, 0.3809], ["H", "2i", 0.0227, 0.631, 0.3076], ["H", "2i", 0.0805, 0.0983, 0.7208], ["H", "2i", 0.1433, 0.0753, 0.1835], ["H", "2i", 0.3356, 0.5649, 0.924], ["H", "2i", 0.306, 0.7548, 0.406], ["H", "2i", 0.3352, 0.3483, 0.5269], ["H", "2i", 0.3784, 0.3788, 0.6724], ["H", "2i", 0.4682, 0.83, 0.6833], ["O", "2i", 0.0214, 0.2446, 0.4769], ["O", "2i", 0.1551, 0.568, 0.5321], ["O", "2i", 0.1708, 0.1895, 0.9427], ["O", "2i", 0.1646, 0.8447, 0.1629], ["O", "2i", 0.2943, 0.8197, 0.9601], ["O", "2i", 0.4272, 0.3035, 0.8988], ["N", "2i", 0.0383, 0.644, 0.5842], ["N", "2i", 0.1134, 0.873, 0.7258], ["N", "2i", 0.165, 0.0147, 0.6996], ["N", "2i", 0.2147, 0.7705, 0.0745], ["N", "2i", 0.2741, 0.2811, 0.9605], ["N", "2i", 0.3189, 0.3054, 0.6296], ["N", "2i", 0.3628, 0.9842, 0.3655], ["N", "2i", 0.4179, 0.1762, 0.6407], ["N", "2i", 0.4743, 0.9452, 0.6667], ["Cl", "2i", 0.4927, 0.3872, 0.3089]], "relaxed_in": "r²SCAN+rVV10", "starting_structure": "a measured one from the Crystallography Open Database"}, "ground_state": {"method": "r²SCAN+rVV10", "program": "our DFT code", "energy_above_hull_meV_per_atom": 557, "magnetic_order": "none"}, "notes_on_the_results": {"notes": ["The basins leave out 3% of the cell, where the density is under 0.001 electrons per bohr³.", "The remaining notes are on the crystal's structure and ground state.", "In our tests on crystals of molecules, so narrow a gap in r²SCAN+rVV10 was typically 25 to 40% narrower than HSE06's, which may itself be too narrow."]}, "run_times": {"this_property": ["Our DFT code, r²SCAN+rVV10 single point with Bader charges (66 atoms, 60 k-points): 71 s on 16 vCPUs (Intel Xeon)."]}}